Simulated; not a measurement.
{"formula": "Cu3Ga", "space_group": "P6_3/mmc", "property": "Bader charges", "method": {"name": "r²SCAN, with Bader's analysis of the density", "program": "our DFT code", "known_error": "In our tests on over 100 crystals, our DFT code's and VASP's mean charges of an element differed by 0.01 e in the median, and by about 0.3 e at most, in perchlorates, where our DFT code's match a calculation with all the electrons."}, "notes": ["A Bader charge is not an oxidation state: in a salt it's usually smaller, and in an alloy it also counts how the atoms share the space.", "Our own script averages the atoms' charges, and gives any maximum of the density on a bond between two like atoms of a non-metal or metalloid to those atoms.", "Electrons between the atoms, as in an electride, count as an atom's unless the density has a maximum there."], "values": {"mean_charges_e": {"Cu": -0.08, "Ga": 0.23}, "mean_basin_volumes_Å3": {"Cu": 11.9, "Ga": 12.8}}, "structure": {"cell": {"a": 5.168, "c": 4.198}, "sites": [["Cu", "6h", 0.8347, 0.6694, 0.25], ["Ga", "2c", "1/3", "2/3", 0.25]], "relaxed_in": "r²SCAN", "starting_structure": "a calculated one from the Materials Project"}, "ground_state": {"method": "r²SCAN", "program": "our DFT code", "energy_above_hull_meV_per_atom": 0, "magnetic_order": "none"}, "run_times": {"this_property": ["Our DFT code, r²SCAN single point with Bader charges (8 atoms, 1,200 k-points): 23 s on 4 vCPUs (AMD EPYC)."]}}